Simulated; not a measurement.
{"formula": "Ba2SrWO6", "space_group": "I4/m", "property": "band gap under pressure", "method": {"name": "r²SCAN, from cells of slightly less and more volume with the shape and atoms relaxed, at 0 K", "program": "dft", "known_error": "In our tests of r²SCAN on nine mostly stiff crystals without moments, the gap's dE/d ln V was on average 1.0 eV from the measured one and its dE/dP 7 meV per GPa, though a soft crystal's error per GPa can be many times that."}, "notes": ["The slopes leave out spin–orbit coupling, which can change them.", "The remaining notes are on the crystal's structure and ground state.", "In a wide-gap oxide of Ti, V, Nb, Ta, Mo or W, the gap in r²SCAN is typically 0 to 15% below the measured edge of absorption, by our tests."], "caution": "Some of these results are doubtful; see the notes after them.", "values": {"gap_slope_with_pressure_meV_per_GPa": 13.2, "gap_slope_with_log_volume_eV": -1.49, "least_direct_gap_slope_with_log_volume_eV": -2.3, "hydrostatic_bulk_modulus_GPa": 113}, "structure": {"cell": {"a": 6.028, "c": 8.701}, "sites": [["Ba", "4d", 0, 0.5, 0.25], ["Sr", "2a", 0, 0, 0], ["W", "2b", 0, 0, 0.5], ["O", "4e", 0, 0, 0.2779], ["O", "8h", 0.227, 0.3337, 0]], "relaxed_in": "r²SCAN", "starting_structure": "a calculated one from the Open Quantum Materials Database"}, "ground_state": {"method": "r²SCAN", "program": "dft", "energy_above_hull_meV_per_atom": 0, "band_gap_eV": 3.39, "band_gap_with_spin_orbit_eV": 3.37, "magnetic_order": "none"}, "notes_on_the_results": {"notes": ["With 2% less and more volume (steps of 0.02 in ln V), and the shape and atoms relaxed, the pressure changes by +2.36 and −2.15 GPa, which is a bulk modulus of 113 GPa. Each 1% of volume changes a by 0.37% and c by 0.25%.", "The r²SCAN gap changes by +30 meV when squeezed and by −30 meV when stretched, so dE/d ln V is −1.49 eV and dE/dP is 13.2 meV per GPa.", "The least direct gap changes by +47 meV when squeezed and by −45 meV when stretched, so its dE/d ln V is −2.30 eV and its dE/dP is 20.4 meV per GPa.", "Its elastic constants didn't settle whether the structure is mechanically stable, and these results are for it with its symmetry kept."]}, "run_times": {"this_property": ["r²SCAN relaxation in a fixed cell, 5 runs (10 atoms, 6×6×6 k-mesh): from 5 s (2 steps) to 9 s (4 steps) on 16 vCPUs, summing to 39 s.", "r²SCAN single point with band energies, 3 runs (10 atoms, 4×4×4 k-mesh, bands at 46 k-points): 5 to 17 s each on 4 vCPUs (Intel Xeon), summing to 39 s.", "Together these used 13 vCPU-minutes."]}}